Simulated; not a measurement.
{"formula": "FeCl2", "space_group": "R-3m", "property": "relaxed structure and ground state", "method": {"name": "PBE0", "program": "dft", "in_general": "The crystal is relaxed with density functional theory in a plane-wave PAW code, using PBE0, a hybrid functional with a quarter of exact exchange, with spin. DFT starts from a learned potential's guess (PET-MAD or PET-OMat) where that lies near the starting structure, and from the starting structure too where the guess goes far. A few collinear magnetic orders are tried wherever a moment survives, and the relaxation keeps the starting symmetry unless such an order lowers it. All this is at 0 K, for perfectly ordered crystals, without zero-point energy, spin–orbit coupling, a Hubbard U or long-range dispersion forces. Here r²SCAN relaxes each crystal first and searches its magnetic orders. PBE0 then relaxes it again on a coarser k-mesh, and its energy is corrected to the usual mesh by the change that r²SCAN shows between the two. In HSE06, where we tested it, that leaves an error of about 2 meV per atom in an insulator, and up to 20 in a metal. Where both functionals give a crystal no moments and a gap of over 0.15 eV, and r²SCAN shows that the coarser mesh displaces its structure, that is corrected in the same way."}, "structure": {"cell": {"a": 3.61, "c": 19.9}, "sites": [["Fe", "3a", 0, 0, 0], ["Cl", "6c", 0, 0, 0.2647]], "relaxed_in": "PBE0", "starting_structure": "a calculated one from the Materials Project", "before_relaxation": {"space_group": "R-3m", "cell": {"a": 3.526, "c": 18.275}, "sites": [["Fe", "3a", 0, 0, 0], ["Cl", "6c", 0, 0, 0.2579]]}}, "values": {"volume_Å3_per_atom": 24.96, "density_g_per_cm3": 2.81, "formation_energy_eV_per_atom": -1.322, "band_gap_eV": 4.41, "least_direct_gap_eV": 4.41, "magnetic_order": "antiferromagnetic", "net_spin_moment_μB_per_formula_unit": 0.0, "largest_atomic_spin_moment_μB": 3.62}, "notes_on_the_results": {"notes": ["Relaxed FeCl₂: space group R-3m, 3 atoms in the primitive cell, 24.96 Å³ per atom, 2.81 g/cm³", "Neighbours: Fe has 6 Cl at 2.49 Å [FeCl₆ octahedron]. Cl has 3 Fe at 2.49 Å. The shortest Fe–Fe distance is 3.61 Å.", "The strongest bonds, judged by their lengths, form layers, and the shortest contact between those is Cl–Cl at 4.42 Å.", "Formation energy: −1.322 eV per atom, from ferromagnetic bcc Fe (space group Im-3m) and Cl₂ molecules.", "Magnetism: undecided, since the states that were compared may fill their orbitals differently. The results here are for the one that ends lowest, which is antiferromagnetic, with no net moment. That doubt is from r²SCAN's search. Spins are opposed in 2/3 of the Fe–Fe pairs at 3.61 Å. The spins form (110) layers 1.8 Å apart, two up and two down. The moments within atomic spheres, whose radii are about 0.4 of each atom's shortest bond and so grow with it, are Fe ±3.62 μB. r²SCAN searched the magnetic orders from 13 collinear starts, and its best with opposed spins was then relaxed in PBE0, as were parallel spins. In PBE0 it lies 11.2 meV per Fe below them, give or take 12 on these k-meshes, which is too little to rank them. The order that can't be ranked against this one has a net moment. So that difference isn't given as the energy between orders.", "This order strains the crystal by up to 1.6% and shifts atoms by up to 0.02 Å, which is averaged out in the structure above. Before that averaging, Fe has 6 Cl (4 at 2.48 and 2 at 2.52 Å).", "r²SCAN had relaxed the crystal to 22.38 Å³ per atom.", "Band gap (PBE0): 4.41 eV, direct. That is in the zone of the magnetic cell, which is 4 times as large as the crystal's primitive cell and folds its bands. On this structure r²SCAN's gap is 0.86 eV, and direct."]}, "run_times": {"this_calculation": ["r²SCAN single point, 18 runs: from 1 s (3 atoms, 256 k-points, light settings) to 89 s (6 atoms, 128 k-points, spin-polarised, light settings) on 4 vCPUs, summing to 7.3 min.", "r²SCAN single point, 3 runs (spin-polarised): from 9 s (12 atoms, 64 k-points, light settings) to 20 s (3 atoms, 2,592 k-points) on 16 vCPUs, summing to 39 s.", "r²SCAN relaxation, 2 runs (3 atoms, 578 k-points, spin-polarised): 44 s (2 steps) and 71 s (12 steps) on 4 vCPUs.", "r²SCAN relaxation, 4 runs (spin-polarised): from 19 s (3 atoms, 4,000 k-points, 3 steps) to 94 s (12 atoms, 72 k-points, 15 steps) on 16 vCPUs, summing to 3.2 min.", "PBE0 single point, 5 runs (spin-polarised): from 34 s (3 atoms, 256 k-points) to 7.7 min (12 atoms, 64 k-points) on 16 vCPUs (AMD EPYC), summing to 17 min.", "PBEsol+U single point, 4 runs (spin-polarised): from 1 s (3 atoms, 32 k-points) to 4 s (12 atoms, 8 k-points) on 4 vCPUs (AMD EPYC), summing to 10 s.", "PBEsol+U search for the lowest filling of the orbitals, 2 runs (spin-polarised, light settings): 12 s (12 atoms, 8 k-points) and 12 s (3 atoms, 32 k-points) on 4 vCPUs.", "PBE0 relaxation, 4 runs (spin-polarised): from 1.8 min (3 atoms, 108 k-points, 2 steps) to 38 min (12 atoms, 64 k-points, 10 steps) on 16 vCPUs (AMD EPYC), summing to 66 min.", "r²SCAN single point with band energies, 2 runs (12 atoms, 150 k-points, spin-polarised): 11 s (bands at 19 k-points) and 22 s (bands at 161 k-points) on 16 vCPUs (AMD EPYC).", "PBE0 single point with band energies (12 atoms, 24 k-points, bands at 1 k-point, spin-polarised): 2.5 min on 16 vCPUs (AMD EPYC).", "Together these used 25 vCPU-hours."]}}